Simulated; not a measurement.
{"series": "decomposition of an adsorbed fragment, as the reaction changes (crystal: 4H-SiC; face: (000-1) with bilayer steps; cover of the other sites: H; site: two neighbouring atoms of a step's edge; other atom's group: nothing)", "what_changes": "the reaction", "about": "These values are gathered from the members' own records, and the series may have further members that aren't given here. A pair of members is compared in the methods that have both. The methods disagree on it if two put it in opposite orders, each by more than any stated margin, and it's otherwise too close to tell if one is within that margin. Signs are counted likewise. A percentage is null where the mean size is within the margin. Agreement between methods doesn't show that they're right.", "quantities": [{"quantity": "the barrier from the lowest earlier minimum on the surface to the saddle, in eV", "methods_and_checks": ["Plane-wave PAW DFT on slabs in the DFT code, with no zero-point terms. A learned potential proposed the structures, r²SCAN+rVV10 converged them, and any other method is a single point on those. This sort of step missed our check against measurements. Against a barrier that we estimated from the measured lifetime of SiH₃ on Si(001) and an assumed prefactor, with zero-point terms added and the lowest of our mechanisms, r²SCAN+rVV10 was 0.34 eV too low (36% of its size). On the same structures the error was 0.34 eV (37%) in HSE06-D3(BJ), 0.53 eV (56%) in rev-vdW-DF2, 0.40 eV (43%) in RPBE. RPBE has no dispersion term, so can put a state that dispersion binds, as it does a large adsorbed molecule, far too high. The methods' agreement is therefore also counted without it. A value “on a cluster” is a hybrid's on the slab, corrected to the named method on a cluster that is cut from it, and so isn't independent of that hybrid's."], "members": [{"member": "BH₂* → BH* + H*, at two neighbouring atoms of a step's edge (Si–BH₂ and bare Si)", "note": "Its own record lists a doubt.", "r²SCAN+rVV10": 0.66, "CCSD(T) on a cluster": 0.68, "HSE06-D3(BJ)": 0.61, "rev-vdW-DF2": 0.74, "RPBE": 0.76, "ωB97M-V": 0.65}, {"member": "CH₃* → CH₂* + H*, at two neighbouring atoms of a step's edge (Si–CH₃ and bare Si)", "r²SCAN+rVV10": 1.4, "CCSD(T) on a cluster": 1.54, "HSE06-D3(BJ)": 1.43, "rev-vdW-DF2": 1.34, "RPBE": 1.41, "ωB97M-V": 1.52}, {"member": "NH₂* → NH* + H*, at two neighbouring atoms of a step's edge (Si–NH₂ and bare Si)", "r²SCAN+rVV10": 1.74, "CCSD(T) on a cluster": 1.89, "HSE06-D3(BJ)": 1.81, "rev-vdW-DF2": 1.62, "RPBE": 1.65, "ωB97M-V on a cluster": 1.84}, {"member": "PH₂* → PH* + H*, at two neighbouring atoms of a step's edge (Si–PH₂ and bare Si)", "r²SCAN+rVV10": 0.4, "CCSD(T) on a cluster": 0.53, "HSE06-D3(BJ)": 0.4, "rev-vdW-DF2": 0.35, "RPBE": 0.39, "ωB97M-V": 0.52}, {"member": "SiH₃* → SiH₂* + H*, at two neighbouring atoms of a step's edge (Si–SiH₃ and bare Si)", "r²SCAN+rVV10": 0.51, "CCSD(T) on a cluster": 0.7, "HSE06-D3(BJ)": 0.5, "rev-vdW-DF2": 0.46, "RPBE": 0.52, "ωB97M-V": 0.65}], "agreement": {"margin": 0.03, "all methods but CCSD(T) on a cluster and RPBE and ωB97M-V on a cluster": {"on_each_member's_sign": {"agree": 5, "disagree": 0}, "on_each_pair's_order": {"agree": 9, "disagree": 0, "too_close_to_tell": 1}}, "all methods": {"on_each_member's_sign": {"agree": 5, "disagree": 0}, "on_each_pair's_order": {"agree": 9, "disagree": 0, "too_close_to_tell": 1}}, "HSE06-D3(BJ) against r²SCAN+rVV10": {"on_each_member's_sign": {"agree": 5, "disagree": 0}, "on_each_pair's_order": {"agree": 10, "disagree": 0}, "mean_difference": 0.008, "mean_absolute_difference_as_percent_of_the_mean_size": 3.4, "mean_absolute_difference_in_changes_between_members_as_percent_of_their_mean_size": 7.8}, "rev-vdW-DF2 against r²SCAN+rVV10": {"on_each_member's_sign": {"agree": 5, "disagree": 0}, "on_each_pair's_order": {"agree": 10, "disagree": 0}, "mean_difference": -0.04, "mean_absolute_difference_as_percent_of_the_mean_size": 7.6, "mean_absolute_difference_in_changes_between_members_as_percent_of_their_mean_size": 11.5}, "ωB97M-V against r²SCAN+rVV10": {"on_each_member's_sign": {"agree": 4, "disagree": 0}, "on_each_pair's_order": {"agree": 5, "disagree": 0, "too_close_to_tell": 1}, "mean_difference": 0.0925, "mean_absolute_difference_as_percent_of_the_mean_size": 13.1, "mean_absolute_difference_in_changes_between_members_as_percent_of_their_mean_size": 14.3}, "CCSD(T) on a cluster against r²SCAN+rVV10": {"on_each_member's_sign": {"agree": 5, "disagree": 0}, "on_each_pair's_order": {"agree": 9, "disagree": 0, "too_close_to_tell": 1}, "mean_difference": 0.126, "mean_absolute_difference_as_percent_of_the_mean_size": 13.4, "mean_absolute_difference_in_changes_between_members_as_percent_of_their_mean_size": 10.1}, "RPBE against r²SCAN+rVV10": {"on_each_member's_sign": {"agree": 5, "disagree": 0}, "on_each_pair's_order": {"agree": 10, "disagree": 0}, "mean_difference": 0.004, "mean_absolute_difference_as_percent_of_the_mean_size": 4.7, "mean_absolute_difference_in_changes_between_members_as_percent_of_their_mean_size": 11.2}}}, {"quantity": "the largest rise on the whole way from the reactants to the products, any desorption included, in eV", "methods_and_checks": ["Plane-wave PAW DFT on slabs in the DFT code, with no zero-point terms. A learned potential proposed the structures, r²SCAN+rVV10 converged them, and any other method is a single point on those. This sort of step missed our check against measurements. Against a barrier that we estimated from the measured lifetime of SiH₃ on Si(001) and an assumed prefactor, with zero-point terms added and the lowest of our mechanisms, r²SCAN+rVV10 was 0.34 eV too low (36% of its size). On the same structures the error was 0.34 eV (37%) in HSE06-D3(BJ), 0.53 eV (56%) in rev-vdW-DF2, 0.40 eV (43%) in RPBE. RPBE has no dispersion term, so can put a state that dispersion binds, as it does a large adsorbed molecule, far too high. The methods' agreement is therefore also counted without it. A value “on a cluster” is a hybrid's on the slab, corrected to the named method on a cluster that is cut from it, and so isn't independent of that hybrid's."], "members": [{"member": "BH₂* → BH* + H*, at two neighbouring atoms of a step's edge (Si–BH₂ and bare Si)", "note": "Its own record lists a doubt.", "r²SCAN+rVV10": 0.66, "CCSD(T) on a cluster": 0.68, "HSE06-D3(BJ)": 0.61, "rev-vdW-DF2": 0.74, "RPBE": 0.76, "ωB97M-V": 0.65}, {"member": "CH₃* → CH₂* + H*, at two neighbouring atoms of a step's edge (Si–CH₃ and bare Si)", "r²SCAN+rVV10": 1.4, "CCSD(T) on a cluster": 1.54, "HSE06-D3(BJ)": 1.43, "rev-vdW-DF2": 1.34, "RPBE": 1.41, "ωB97M-V": 1.52}, {"member": "NH₂* → NH* + H*, at two neighbouring atoms of a step's edge (Si–NH₂ and bare Si)", "r²SCAN+rVV10": 1.74, "CCSD(T) on a cluster": 1.89, "HSE06-D3(BJ)": 1.81, "rev-vdW-DF2": 1.62, "RPBE": 1.65, "ωB97M-V on a cluster": 1.84}, {"member": "PH₂* → PH* + H*, at two neighbouring atoms of a step's edge (Si–PH₂ and bare Si)", "r²SCAN+rVV10": 0.4, "CCSD(T) on a cluster": 0.53, "HSE06-D3(BJ)": 0.4, "rev-vdW-DF2": 0.35, "RPBE": 0.39, "ωB97M-V": 0.52}, {"member": "SiH₃* → SiH₂* + H*, at two neighbouring atoms of a step's edge (Si–SiH₃ and bare Si)", "r²SCAN+rVV10": 0.51, "CCSD(T) on a cluster": 0.7, "HSE06-D3(BJ)": 0.5, "rev-vdW-DF2": 0.46, "RPBE": 0.52, "ωB97M-V": 0.65}], "agreement": {"margin": 0.03, "all methods but CCSD(T) on a cluster and RPBE and ωB97M-V on a cluster": {"on_each_member's_sign": {"agree": 5, "disagree": 0}, "on_each_pair's_order": {"agree": 9, "disagree": 0, "too_close_to_tell": 1}}, "all methods": {"on_each_member's_sign": {"agree": 5, "disagree": 0}, "on_each_pair's_order": {"agree": 9, "disagree": 0, "too_close_to_tell": 1}}, "HSE06-D3(BJ) against r²SCAN+rVV10": {"on_each_member's_sign": {"agree": 5, "disagree": 0}, "on_each_pair's_order": {"agree": 10, "disagree": 0}, "mean_difference": 0.008, "mean_absolute_difference_as_percent_of_the_mean_size": 3.4, "mean_absolute_difference_in_changes_between_members_as_percent_of_their_mean_size": 7.8}, "rev-vdW-DF2 against r²SCAN+rVV10": {"on_each_member's_sign": {"agree": 5, "disagree": 0}, "on_each_pair's_order": {"agree": 10, "disagree": 0}, "mean_difference": -0.04, "mean_absolute_difference_as_percent_of_the_mean_size": 7.6, "mean_absolute_difference_in_changes_between_members_as_percent_of_their_mean_size": 11.5}, "ωB97M-V against r²SCAN+rVV10": {"on_each_member's_sign": {"agree": 4, "disagree": 0}, "on_each_pair's_order": {"agree": 5, "disagree": 0, "too_close_to_tell": 1}, "mean_difference": 0.0925, "mean_absolute_difference_as_percent_of_the_mean_size": 13.1, "mean_absolute_difference_in_changes_between_members_as_percent_of_their_mean_size": 14.3}, "CCSD(T) on a cluster against r²SCAN+rVV10": {"on_each_member's_sign": {"agree": 5, "disagree": 0}, "on_each_pair's_order": {"agree": 9, "disagree": 0, "too_close_to_tell": 1}, "mean_difference": 0.126, "mean_absolute_difference_as_percent_of_the_mean_size": 13.4, "mean_absolute_difference_in_changes_between_members_as_percent_of_their_mean_size": 10.1}, "RPBE against r²SCAN+rVV10": {"on_each_member's_sign": {"agree": 5, "disagree": 0}, "on_each_pair's_order": {"agree": 10, "disagree": 0}, "mean_difference": 0.004, "mean_absolute_difference_as_percent_of_the_mean_size": 4.7, "mean_absolute_difference_in_changes_between_members_as_percent_of_their_mean_size": 11.2}}}, {"quantity": "the reaction energy, in eV", "methods_and_checks": ["Plane-wave PAW DFT on slabs in the DFT code, with no zero-point terms. A learned potential proposed the structures, r²SCAN+rVV10 converged them, and any other method is a single point on those. This sort of step missed our check against measurements. Against a barrier that we estimated from the measured lifetime of SiH₃ on Si(001) and an assumed prefactor, with zero-point terms added and the lowest of our mechanisms, r²SCAN+rVV10 was 0.34 eV too low (36% of its size). On the same structures the error was 0.34 eV (37%) in HSE06-D3(BJ), 0.53 eV (56%) in rev-vdW-DF2, 0.40 eV (43%) in RPBE. RPBE has no dispersion term, so can put a state that dispersion binds, as it does a large adsorbed molecule, far too high. The methods' agreement is therefore also counted without it. A value “on a cluster” is a hybrid's on the slab, corrected to the named method on a cluster that is cut from it, and so isn't independent of that hybrid's."], "members": [{"member": "BH₂* → BH* + H*, at two neighbouring atoms of a step's edge (Si–BH₂ and bare Si)", "note": "Its own record lists a doubt.", "r²SCAN+rVV10": 0.47, "CCSD(T) on a cluster": 0.39, "HSE06-D3(BJ)": 0.43, "rev-vdW-DF2": 0.58, "RPBE": 0.62, "ωB97M-V": 0.39}, {"member": "CH₃* → CH₂* + H*, at two neighbouring atoms of a step's edge (Si–CH₃ and bare Si)", "r²SCAN+rVV10": 0.47, "CCSD(T) on a cluster": 0.43, "HSE06-D3(BJ)": 0.5, "rev-vdW-DF2": 0.58, "RPBE": 0.61, "ωB97M-V": 0.4}, {"member": "NH₂* → NH* + H*, at two neighbouring atoms of a step's edge (Si–NH₂ and bare Si)", "r²SCAN+rVV10": 0.94, "CCSD(T) on a cluster": 0.92, "HSE06-D3(BJ)": 0.98, "rev-vdW-DF2": 0.99, "RPBE": 0.97, "ωB97M-V on a cluster": 0.86}, {"member": "PH₂* → PH* + H*, at two neighbouring atoms of a step's edge (Si–PH₂ and bare Si)", "r²SCAN+rVV10": -0.41, "HSE06-D3(BJ)": -0.45, "rev-vdW-DF2": -0.37, "RPBE": -0.32, "ωB97M-V": -0.54}, {"member": "SiH₃* → SiH₂* + H*, at two neighbouring atoms of a step's edge (Si–SiH₃ and bare Si)", "r²SCAN+rVV10": -0.1, "CCSD(T) on a cluster": -0.12, "HSE06-D3(BJ)": -0.17, "rev-vdW-DF2": -0.06, "RPBE": -0.01, "ωB97M-V": -0.15}], "agreement": {"margin": 0.03, "all methods but CCSD(T) on a cluster and RPBE and ωB97M-V on a cluster": {"on_each_member's_sign": {"agree": 5, "disagree": 0}, "on_each_pair's_order": {"agree": 9, "disagree": 0, "too_close_to_tell": 1}}, "all methods": {"on_each_member's_sign": {"agree": 4, "disagree": 0, "too_close_to_tell": 1}, "on_each_pair's_order": {"agree": 9, "disagree": 0, "too_close_to_tell": 1}}, "HSE06-D3(BJ) against r²SCAN+rVV10": {"on_each_member's_sign": {"agree": 5, "disagree": 0}, "on_each_pair's_order": {"agree": 9, "disagree": 0, "too_close_to_tell": 1}, "mean_difference": -0.016, "mean_absolute_difference_as_percent_of_the_mean_size": 9.2, "mean_absolute_difference_in_changes_between_members_as_percent_of_their_mean_size": 8.9}, "rev-vdW-DF2 against r²SCAN+rVV10": {"on_each_member's_sign": {"agree": 5, "disagree": 0}, "on_each_pair's_order": {"agree": 9, "disagree": 0, "too_close_to_tell": 1}, "mean_difference": 0.07, "mean_absolute_difference_as_percent_of_the_mean_size": 14.6, "mean_absolute_difference_in_changes_between_members_as_percent_of_their_mean_size": 6.4}, "ωB97M-V against r²SCAN+rVV10": {"on_each_member's_sign": {"agree": 4, "disagree": 0}, "on_each_pair's_order": {"agree": 5, "disagree": 0, "too_close_to_tell": 1}, "mean_difference": -0.0825, "mean_absolute_difference_as_percent_of_the_mean_size": 22.8, "mean_absolute_difference_in_changes_between_members_as_percent_of_their_mean_size": 7.8}, "RPBE against r²SCAN+rVV10": {"on_each_member's_sign": {"agree": 4, "disagree": 0, "too_close_to_tell": 1}, "on_each_pair's_order": {"agree": 9, "disagree": 0, "too_close_to_tell": 1}, "mean_difference": 0.1, "mean_absolute_difference_as_percent_of_the_mean_size": 20.9, "mean_absolute_difference_in_changes_between_members_as_percent_of_their_mean_size": 8.9}, "CCSD(T) on a cluster against r²SCAN+rVV10": {"on_each_member's_sign": {"agree": 4, "disagree": 0}, "on_each_pair's_order": {"agree": 5, "disagree": 0, "too_close_to_tell": 1}, "mean_difference": -0.04, "mean_absolute_difference_as_percent_of_the_mean_size": 8.1, "mean_absolute_difference_in_changes_between_members_as_percent_of_their_mean_size": 6.4}}}]}